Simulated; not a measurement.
{"film": "amorphous InGaZnO₄", "defect": "one H in an oxygen vacancy", "series": "Single H atoms in oxygen vacancies in amorphous InGaZnO₄, from site to site", "method": "Plane-wave PAW DFT in our DFT code, at the one k-point (¼, ¼, ¼) and at the film's own fixed lattice. r²SCAN found the structures, with the middle of a smooth cutoff at 330 eV in the searches and then at 540 eV. HSE06, DD-PBE0 and HISS are single points at those structures, at 510 eV. DD-PBE0 has 1/ε∞ = 0.276 of exact exchange, by the film's calculated ε∞, and HISS is a double range-separated hybrid. An even number of electrons was relaxed without spin, and then tested for a lower magnetic state in r²SCAN, but in the hybrids only at saddles with a narrow gap. \"HSE06, relaxed\" is no single point, but has each structure converged again in HSE06. At each charge DFT relaxed starting structures about the site, and for a full shell that stayed there a learned potential proposed more. The lowest form at the site was taken, which needn't be the lowest in the cell. Where hops were searched, it then settled, step by step, into any lower minimum that it reaches with its electrons kept, either over less than 0.2 eV or, if that minimum is no hop away, by a way no higher than its lowest hop. Values are for the settled form unless they say otherwise. Only forms with the H on metal were searched, and a hydroxyl beside trapped electrons may lie lower. Further electrons count as the defect's if a metal within 4.2 Å of the H has a good share of them, so their trap may be a new bond beside it. Some starts at −1 moved metals or an O by 1 to 3 Å to make room for one, and how fast such a form arises is unknown. The learned potential followed up only the first round of those starts, and only where that gave a new or lower form. A formation energy has the Fermi level at the conduction edge, counts O from ½O₂ and H from ½H₂ at rest, and has Kumagai and Oba's correction for a charge's images. A level (q/q′) is the Fermi level at which those charges tie. Levels are counted from the same method's conduction edge in the perfect cell, with its atoms at rest, so a negative one is in the gap and a positive one in the band. That edge is at Γ, from a 2×2×2 mesh. Electrons that spread over more than a quarter of the atoms are the band's, and give no value. Atoms' shares and charges, lengths and harmonic wavenumbers are r²SCAN's. A free energy adds the ideal gas and three modes for each atom that comes or goes, and no other change in the film's vibrations or edges. To see whether the glass itself had relaxed, each full shell's form was undone, with any missing O put back in the best of up to 25 holes. A form one hop away wasn't, and may include such a gain. It's the end of one of the lowest few hops, and others may end lower. In, Ga and Zn count as bonded to O within 2.65, 2.35 and 2.5 Å, and to H within 2.45, 2.2 and 2.25. A bond to O is broken or made if it passes that by 0.15 Å on both sides. Coordinates are in Å from the O, the vacant site, the H or the middle of two H.", "film's_making": "The film is modelled by 8 cubic, periodic and stoichiometric cells of 168 atoms, with no surface and no hydrogen of their own. A learned potential cooled each from a melt, at 10 K/ps from 1,900 to 700 K, at no pressure. r²SCAN relaxed the cells to zero pressure, though a cube keeps a shear stress of about 1 GPa, and aged them: it put a vacancy (neutral, and +2) or a proton at each O, or a hydride beside each metal atom, relaxed, undid that and relaxed again, and kept any form that was over 0.04 eV lower with no O–O or metal–metal bond. A wider search can still find lower ones. A sputtered or ALD film isn't made so, and its structure may differ.", "known_errors": "At 34 sites r²SCAN's search was repeated with twice the effort and another seed. Of their 60 forms, 49 kept their energy within 0.05 eV. Seven came out lower, by up to 0.4 eV (about 30% of r²SCAN's gap), and four higher, by up to 0.75. Forms in five compositions were relaxed again in cells eight times as large, in r²SCAN at the lower cutoff and with no new search. Some bare vacancies then gave their electrons to the band, and fell by 0.4 to 1.5 eV (30% of r²SCAN's gap or more), so the small cell can hold forms that a film wouldn't. They were all three neutral ones whose filled level lay within 0.3 eV of the conduction edge, three of 13 from there to 0.7, and seven of nine at +1 within 0.6, but none of 13 deeper forms. With electrons kept at the defect, 39 levels moved by 0.05 eV (root mean square; 4% of that gap), and 81 formation energies by 0.06, but 20 others, in which more than five atoms move over 0.5 Å, by 0.18 (15%). At the same structures, 16 r²SCAN levels differed in VASP by 0.04 eV, and 40 formation energies by 0.07 (root mean squares; 3 and 5% of the gap). From each method's conduction edge, 29 levels lay on average 0.57 eV higher in r²SCAN than in the RPA with G₀W₀'s edge, and 0.40 higher in HSE06 (19 and 14% of G₀W₀'s gap). DD-PBE0's and HISS's differed from the RPA's by 2 and 5% of it (root mean squares), though their gaps are 17% wider. Those tests were made before starts that rearrange the film were added at −1. With about twice the starts, that form's energy then stayed within 0.05 eV at 11 of 16 sites, fell at two, by up to 0.7 eV (about half of r²SCAN's gap), and rose at three, by up to 0.5. In cells eight times as large, 20 forms with two electrons trapped beside one H were relaxed again too. Five of the nine whose filled level lay over r²SCAN's conduction edge or within 0.3 eV of it gave them to the band, but none of 11 deeper ones. With their electrons kept, their levels moved by 0.05 eV (root mean square; 3% of r²SCAN's gap). ", "lab_check": "We found no measured thermodynamic level or formation energy of this defect in an amorphous film, so those and their trends with composition are unchecked. In crystalline ZnO, r²SCAN makes H on an O site a shallow donor, as is observed. Five of hydrogen's harmonic wavenumbers in crystalline ZnO and In₂O₃ were 5.3% from measured ones in r²SCAN (root mean square, with the stretches' anharmonicity taken out), which just misses our bar of 5%. This defect's two were 8% low and 5% high. HSE06's gap of amorphous InGaZnO₄ is 21% under measured ones, and DD-PBE0's and HISS's are 8 to 9% over.", "cell": {"atoms": "In24 Ga24 Zn24 O96", "side_Å": 12.92, "film's_density_g/cm³": 5.84}, "site": "cell 8, site 160 (InZn3), an O that was chosen at random, apart from its cell's others", "that_O_in_the_perfect_film": {"its_metals_(and_how_many_O_each_has)": "Zn at 1.92 Å (4 O), Zn at 1.95 Å (4 O), In at 2.09 Å (6 O), Zn at 2.22 Å (5 O)", "Bader_charge_e": -1.26, "electron's_potential_energy_over_the_mean_at_O_eV": 0.35, "atoms_within_3.5_Å_xyz": "O 0.00 0.00 0.00; Zn -1.78 0.03 0.70; Zn 0.11 0.35 -1.92; In 0.68 -1.78 0.85; Zn 0.54 2.15 -0.01; O -0.84 2.17 -1.36; O -1.81 -2.10 0.72; O 2.76 -1.11 0.48; O 2.06 -0.06 -2.26; O 1.67 1.94 1.69; O 1.23 -2.68 -1.13; O -1.82 1.00 2.38; O 0.38 -1.13 2.94; Ga 2.65 -1.53 -1.34; O -3.41 0.54 -0.06"}, "cell's_gap_eV": {"r²SCAN": 1.45, "HSE06": 2.57, "DD-PBE0": 3.51, "HISS": 3.45, "HSE06, relaxed": 2.63}, "calculated_static_permittivity_in_the_correction": 13.1, "charges": [{"charge": "+1", "starting_structures": "28", "hydrogen_is": "H on metal", "hydrogen": [{"nearest_O_Å": 2.619, "its_metals": "Zn at 1.70 Å (3 O), Zn at 1.99 Å (3 O), In at 2.07 Å (5 O)", "Bader_charge_e": -0.46}], "from_the_chosen_site_Å": 0.31, "film's_change": {"furthest_move": "Zn by 0.38 Å"}, "atoms_within_3.5_Å_xyz": "H 0.00 0.00 0.00; Zn -1.51 0.24 0.74; Zn 0.27 0.68 -1.85; In 0.75 -1.66 0.98; O -1.62 -1.89 0.81; O -0.62 2.35 -1.24; Zn 0.74 2.77 -0.01; O 1.31 -2.41 -1.00; O 2.14 0.25 -2.03; O 2.77 -0.84 0.64; O -1.58 1.24 2.38; O 0.49 -0.94 3.00; O -3.13 0.72 -0.03; Ga 2.76 -1.27 -1.18; O 1.76 2.19 1.70; Zn -2.40 -2.25 -0.97; O -0.89 0.36 -3.36", "H's_wavenumbers_cm⁻¹": [1291, 984, 593], "formation_energy_eV": {"r²SCAN": 2.82, "HSE06": 2.85, "DD-PBE0": 3.28, "HISS": 3.44, "HSE06, relaxed": 2.87}, "of_which_the_images'_correction_in_r²SCAN_eV": 0.11, "to_add_for_a_free_energy_eV": {"for its H, against 0.05 bar of H₂": {"100 °C": 0.29, "250 °C": 0.41}, "note": "Those two gases can't be in equilibrium together. In H₂, water sets a far lower potential for O, which wasn't calculated."}}, {"charge": "0", "starting_structures": "12, of which 6 gave electrons to the conduction band and 1 trapped their charge elsewhere in the film", "hydrogen_is": "H on metal", "hydrogen": [{"nearest_O_Å": 2.629, "its_metals": "Zn at 1.73 Å (3 O), Zn at 1.86 Å (2 O), In at 2.18 Å (5 O)", "Bader_charge_e": -0.46}], "trapped_electrons": {"of_the_highest_filled_level": "Zn with 2 O has 25% (and gains 0.44 e), Zn with 3 O has 21% (and gains 0.23 e)", "closest_of_those_metals": "Zn–Zn at 2.80 Å, against 3.35 in the perfect film"}, "from_the_chosen_site_Å": 0.3, "film's_change": {"furthest_move": "O by 1.58 Å", "move_over_0.5_Å": "3 O, 2 Zn and 1 Ga", "bonds_broken": "3 Zn–O", "bonds_made": "4 Zn–O"}, "trapped_electrons'_Kohn–Sham_level_eV": {"r²SCAN": -0.24, "HSE06": -0.78, "DD-PBE0": -1.64, "HISS": -1.33, "HSE06, relaxed": -0.78}, "formation_energy_eV": {"r²SCAN": 4.28, "HSE06": 4.09, "DD-PBE0": 4.11, "HISS": 4.32, "HSE06, relaxed": 4.08}}, {"charge": "−1", "starting_structures": "114, of which 71 gave electrons to the conduction band and 6 trapped their charge elsewhere in the film", "hydrogen_is": "H on metal", "hydrogen": [{"nearest_O_Å": 2.638, "its_metals": "Zn at 1.67 Å (3 O), In at 1.94 Å (5 O)", "Bader_charge_e": -0.45}], "trapped_electrons": {"of_the_highest_filled_level": "Zn with 2 O has 27% (and gains 0.72 e), Zn with 3 O has 21% (and gains 0.41 e)", "closest_of_those_metals": "Zn–Zn at 2.37 Å, against 3.35 in the perfect film"}, "from_the_chosen_site_Å": 0.31, "film's_change": {"furthest_move": "O by 1.64 Å", "move_over_0.5_Å": "3 O, 2 Zn and 1 Ga", "bonds_broken": "3 Zn–O", "bonds_made": "3 Zn–O"}, "atoms_within_3.5_Å_xyz": "H 0.00 0.00 0.00; Zn -1.59 0.15 0.48; In 0.73 -1.68 0.65; Zn 0.23 0.88 -2.43; O -1.68 -1.98 0.46; Zn 0.75 2.66 -0.41; O 1.10 -2.23 -1.42; O -1.60 1.17 2.12; O -0.79 2.37 -1.49; O 0.46 -1.09 2.73; O 1.75 2.10 1.32; O 2.87 -1.33 0.35; O -3.23 0.67 -0.23; Ga -0.52 0.34 3.35", "H's_wavenumbers_cm⁻¹": [1382, 1085, 569], "trapped_electrons'_Kohn–Sham_level_eV": {"r²SCAN": -0.15, "HSE06": -0.67, "DD-PBE0": -1.51, "HISS": -1.13, "HSE06, relaxed": -0.73}, "formation_energy_eV": {"r²SCAN": 4.44, "HSE06": 4.05, "DD-PBE0": 3.68, "HISS": 3.97, "HSE06, relaxed": 4.0}, "of_which_the_images'_correction_in_r²SCAN_eV": 0.05, "to_add_for_a_free_energy_eV": {"note": "Those two gases can't be in equilibrium together. In H₂, water sets a far lower potential for O, which wasn't calculated."}}], "level_(+1/−1)_from_the_conduction_edge_eV": {"r²SCAN": 0.81, "HSE06": 0.6, "DD-PBE0": 0.2, "HISS": 0.26, "HSE06, relaxed": 0.56}, "stable_charge_at_the_conduction_edge,_before_any_hop": {"r²SCAN": "+1", "HSE06": "+1", "DD-PBE0": "+1", "HISS": "+1", "HSE06, relaxed": "+1"}, "those_methods_agree_on_it": true, "formation_energy_of_this_site's_vacancy_with_no_H,_before_any_settling_elsewhere,_by_charge_eV": {"+2": {"r²SCAN": 3.39, "HSE06": 3.71, "DD-PBE0": 4.58, "HISS": 4.86, "HSE06, relaxed": 3.72}, "0": {"r²SCAN": 3.49, "HSE06": 3.3, "DD-PBE0": 3.37, "HISS": 3.77, "HSE06, relaxed": 3.29}}, "energy_of_filling_it_from_H₂,_for_each_H,_with_electrons_at_the_conduction_edge_eV": {"from charge 0 to +1": {"r²SCAN": -0.67, "HSE06": -0.45, "DD-PBE0": -0.09, "HISS": -0.33, "HSE06, relaxed": -0.41}, "from charge +2 to +1": {"r²SCAN": -0.57, "HSE06": -0.85, "DD-PBE0": -1.31, "HISS": -1.43, "HSE06, relaxed": -0.84}}, "notes": ["At charge 0, in r²SCAN, the highest filled level lies over the conduction edge or within 0.6 eV of it, so in a larger cell the band may take its electrons.", "At charge −1, in r²SCAN, the highest filled level lies over the conduction edge or within 0.3 eV of it, so in a larger cell the band may take its electrons.", "At charge −1, a start whose charge was trapped further off, and so doesn't count as this defect's, lay 0.1 eV lower in the search.", "At charge −1, the film doesn't go back once the defect is undone, but in r²SCAN stays 0.18 eV over where it began."], "note_on_the_runs": "A run of rough relaxations has up to four, with the time of all and the steps of the longest.", "run_times": ["rough r²SCAN relaxations of a search, in our DFT code, 14 runs (168 atoms): 45 to 326 s each on 8 vCPUs (AMD EPYC, Intel Xeon).", "relaxations with a learned potential, and not DFT, 2 runs (168 atoms): 3 to 5 s each on one shared H100.", "rough r²SCAN relaxations of a search, in our DFT code, 60 runs (168 atoms): 125 to 1,818 s each on 4 vCPUs (AMD EPYC, AMD EPYC 9755, Intel Xeon).", "r²SCAN relaxation and single point, in our DFT code, 5 runs (168 atoms): 210 to 590 s each on 8 vCPUs (AMD EPYC, AMD EPYC 9755, Intel Xeon).", "single points in HSE06, DD-PBE0, HISS, with the search for lower states, in our DFT code, 3 runs (168 atoms): 42 to 146 s each on one H100.", "HSE06 relaxation and single point, in our DFT code, 3 runs (168 atoms): 23 to 59 s each on one H100.", "single points in HSE06, DD-PBE0, HISS, with the search for lower states, in our DFT code, 2 runs (168 atoms): 42 to 57 s each on one H200.", "HSE06 relaxation and single point, in our DFT code, 2 runs (168 atoms): 28 to 29 s each on one H200.", "r²SCAN force constants by finite differences, in our DFT code, 3 runs (168 atoms): 247 to 419 s each on 8 vCPUs (AMD EPYC, AMD EPYC 9755, Intel Xeon).", "the molecule O₂ in each method, in our DFT code (2 atoms): 231 s on 8 vCPUs (AMD EPYC).", "the molecule H₂ in each method, in our DFT code (2 atoms): 114 s on 8 vCPUs (AMD EPYC).", "r²SCAN relaxation and single point, in our DFT code (168 atoms): 18 s on one H100.", "single points in r²SCAN, HSE06, DD-PBE0, HISS, with the search for lower states, in our DFT code (168 atoms): 133 s on one H100.", "single points in HSE06, with the search for lower states, in our DFT code (168 atoms): 36 s on one H200."]}